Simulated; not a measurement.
{"formula": "Cd4MnSe5", "space_group": "I-4", "property": "altermagnetism and spin splitting", "method": {"name": "r²SCAN+rVV10", "program": "dft", "known_error": "Its classing of a given order agreed with a second analysis for all 137 antiferromagnets in our tests, so it is as sure as the calculated order and structure."}, "notes": ["The remaining notes are on the crystal's structure and ground state.", "Without a U, the gap in r²SCAN+rVV10 of a compound with moments on an open d shell can be several times too narrow.", "r²SCAN+rVV10 can choose the wrong magnetic order, or give one to a crystal that really has none."], "structure": {"cell": {"a": 9.559, "c": 6.05}, "sites": [["Cd", "8g", 0.1006, 0.2977, 0.5007], ["Mn", "2a", 0, 0, 0], ["Se", "2c", 0, 0.5, 0.25], ["Se", "8g", 0.0961, 0.8062, 0.7599]], "relaxed_in": "r²SCAN+rVV10", "starting_structure": "a calculated one, made by putting other elements into a structure from the Materials Project or the Crystallography Open Database and relaxing it with the learned potential PET-OMat"}, "values": {"is_altermagnet": false, "largest_spin_moment_within_a_sphere_μB": 4.29}, "ground_state": {"method": "r²SCAN+rVV10", "program": "dft", "energy_above_hull_meV_per_atom": 9, "magnetic_order": "antiferromagnetic"}, "notes_on_the_results": {"notes": ["In the calculated order, spins are parallel out to 6.05 Å, and opposed in all of the Mn–Mn pairs at 7.41 Å and in none at 9.56 Å. The real crystal's pattern can be another.", "It isn't an altermagnet, since a translation takes one spin's atoms to the other's, which makes the two spins' bands the same at every k-point. None of the orders that were searched is one."]}}